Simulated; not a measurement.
{"series": "Capture at the levels of P_Si in orthorhombic Si₂N₂O", "what_changes": "the charge", "about": "These values are gathered from the members' own records, and the series may have further members that aren't given here. A pair of members is compared in the methods that have both. The methods disagree on it if two put it in opposite orders, each by more than any stated margin, and it's otherwise too close to tell if one is within that margin. Signs are counted likewise. A percentage is null where the mean size is within the margin. Agreement between methods doesn't show that they're right.", "quantities": [{"quantity": "the level above the valence band, in eV", "methods_and_checks": ["DFT, in supercells of 120 to 224 sites, with the screened hybrid HSE06, r²SCAN with 1/ε∞ of exact exchange (DD-r²SCAN), the middle-range hybrid HISS and plain r²SCAN. Each has its own band edges and its own curves, along the line between the two charges' minima. A small v is a vacancy. HSE06's levels passed their lab check, missing 55 measured ones, mostly in Si, Ge and GaN, by 0.13 eV on average (10% of the gap), while HISS's and r²SCAN's failed it. HSE06's differences within a host missed by 0.14 eV, nearly their own mean size, its only three in oxides were about 0.4 eV too shallow, and no gate oxide or silicon nitride was checked."], "members": [{"member": "(+1/0)", "note": "0 is never the stable charge.", "HSE06": 5.39, "DD-r²SCAN": 6.3, "HISS": 6.08, "r²SCAN": 4.61}, {"member": "(0/-1)", "note": "0 is never the stable charge. Its own record has further notes. In P_Si(-1), P has left its site.", "HSE06": 3.93, "DD-r²SCAN": 4.85, "HISS": 4.48, "r²SCAN": 3.3}, {"member": "(-1/-2)", "note": "-2 is never the stable charge. Its own record has further notes. In P_Si(-1), P has left its site. In P_Si(-2), P has left its site.", "HSE06": 6.34, "DD-r²SCAN": 7.16, "HISS": 6.93, "r²SCAN": 5.56}, {"member": "(-2/-3)", "note": "-2 is never the stable charge. Its own record has further notes. In P_Si(-2), P has left its site. In P_Si(-3), P has left its site.", "HSE06": 5.59, "DD-r²SCAN": 6.66, "HISS": 6.29, "r²SCAN": 4.97}], "agreement": {"margin": 0.03, "all methods": {"on_each_member's_sign": {"agree": 4, "disagree": 0}, "on_each_pair's_order": {"agree": 6, "disagree": 0}}, "DD-r²SCAN against HSE06": {"on_each_member's_sign": {"agree": 4, "disagree": 0}, "on_each_pair's_order": {"agree": 6, "disagree": 0}, "mean_difference": 0.93, "mean_absolute_difference_as_percent_of_the_mean_size": 17.5, "mean_absolute_difference_in_changes_between_members_as_percent_of_their_mean_size": 10.2}, "HISS against HSE06": {"on_each_member's_sign": {"agree": 4, "disagree": 0}, "on_each_pair's_order": {"agree": 6, "disagree": 0}, "mean_difference": 0.633, "mean_absolute_difference_as_percent_of_the_mean_size": 11.9, "mean_absolute_difference_in_changes_between_members_as_percent_of_their_mean_size": 7.4}, "r²SCAN against HSE06": {"on_each_member's_sign": {"agree": 4, "disagree": 0}, "on_each_pair's_order": {"agree": 6, "disagree": 0}, "mean_difference": -0.703, "mean_absolute_difference_as_percent_of_the_mean_size": 13.2, "mean_absolute_difference_in_changes_between_members_as_percent_of_their_mean_size": 8.5}}}, {"quantity": "the mean of the two charges' relaxation energies, in eV", "methods_and_checks": ["DFT, in supercells of 120 to 224 sites, with the screened hybrid HSE06, r²SCAN with 1/ε∞ of exact exchange (DD-r²SCAN), the middle-range hybrid HISS and plain r²SCAN. Each has its own band edges and its own curves, along the line between the two charges' minima. A small v is a vacancy. These missed their lab check: 20 in HSE06, mostly in GaN, were too large by 0.17 eV on average (53% of their mean), as an offset and not a factor, though changes within a host were good to 28%."], "members": [{"member": "(+1/0)", "note": "0 is never the stable charge. HSE06's, DD-r²SCAN's, HISS's and r²SCAN's rest on an extended curve.", "DD-r²SCAN": 2.74}, {"member": "(0/-1)", "note": "0 is never the stable charge. Its own record has further notes. In P_Si(-1), P has left its site.", "HSE06": 2.48, "DD-r²SCAN": 2.72, "HISS": 2.74, "r²SCAN": 2.34}, {"member": "(-1/-2)", "note": "-2 is never the stable charge. Its own record has further notes. In P_Si(-1), P has left its site. In P_Si(-2), P has left its site. HSE06's, DD-r²SCAN's, HISS's and r²SCAN's rest on an extended curve.", "HSE06": 2.22, "DD-r²SCAN": 2.48, "HISS": 2.62}, {"member": "(-2/-3)", "note": "-2 is never the stable charge. Its own record has further notes. In P_Si(-2), P has left its site. In P_Si(-3), P has left its site.", "HSE06": 1.13, "DD-r²SCAN": 1.04, "HISS": 1.05, "r²SCAN": 1.11}]}, {"quantity": "the classical barrier to capturing an electron, in eV, where the level is in the gap and the curves give one under 2.5", "methods_and_checks": ["DFT, in supercells of 120 to 224 sites, with the screened hybrid HSE06, r²SCAN with 1/ε∞ of exact exchange (DD-r²SCAN), the middle-range hybrid HISS and plain r²SCAN. Each has its own band edges and its own curves, along the line between the two charges' minima. A small v is a vacancy. These missed their lab check: half of 16 in HSE06 were 0.12 to 2.3 eV where the measured activation energy is under 0.09, so a high one doesn't show that the real capture is slow."], "members": [{"member": "(+1/0)", "note": "0 is never the stable charge. HSE06's, DD-r²SCAN's, HISS's and r²SCAN's rest on an extended curve.", "DD-r²SCAN": 0.08}, {"member": "(0/-1)", "note": "0 is never the stable charge. Its own record has further notes. In P_Si(-1), P has left its site.", "HSE06": 0.07, "HISS": 0.03, "r²SCAN": 0.0}, {"member": "(-1/-2)", "note": "-2 is never the stable charge. Its own record has further notes. In P_Si(-1), P has left its site. In P_Si(-2), P has left its site."}, {"member": "(-2/-3)", "note": "-2 is never the stable charge. Its own record has further notes. In P_Si(-2), P has left its site. In P_Si(-3), P has left its site.", "HSE06": 0.0, "DD-r²SCAN": 0.02, "HISS": 0.0, "r²SCAN": 0.05}]}, {"quantity": "the classical barrier to capturing a hole, in eV, where the level is in the gap and the curves give one under 2.5", "methods_and_checks": ["DFT, in supercells of 120 to 224 sites, with the screened hybrid HSE06, r²SCAN with 1/ε∞ of exact exchange (DD-r²SCAN), the middle-range hybrid HISS and plain r²SCAN. Each has its own band edges and its own curves, along the line between the two charges' minima. A small v is a vacancy. These missed their lab check: half of 16 in HSE06 were 0.12 to 2.3 eV where the measured activation energy is under 0.09, so a high one doesn't show that the real capture is slow."], "members": [{"member": "(+1/0)", "note": "0 is never the stable charge."}, {"member": "(0/-1)", "note": "0 is never the stable charge. Its own record has further notes. In P_Si(-1), P has left its site. HSE06's is not found, as the level stops moving. DD-r²SCAN's and HISS's rest on an extended curve. In HSE06 the carrier moves to other atoms on the way to the valence band, and the curves follow it."}, {"member": "(-1/-2)", "note": "-2 is never the stable charge. Its own record has further notes. In P_Si(-1), P has left its site. In P_Si(-2), P has left its site. HSE06's is not found, as the level stops moving."}, {"member": "(-2/-3)", "note": "-2 is never the stable charge. Its own record has further notes. In P_Si(-2), P has left its site. In P_Si(-3), P has left its site. HSE06's is over 2.5."}]}]}